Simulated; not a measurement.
{"formula": "TaMo", "space_group": "Cmmm", "property": "Bader charges", "method": {"name": "r²SCAN, with Bader's analysis of the density", "program": "our DFT code", "known_error": "In our tests on over 100 crystals, our DFT code's and VASP's mean charges of an element differed by 0.01 e in the median, and by about 0.3 e at most, in perchlorates, where our DFT code's match a calculation with all the electrons."}, "notes": ["A Bader charge is not an oxidation state: in a salt it's usually smaller, and in an alloy it also counts how the atoms share the space.", "Our own script averages the atoms' charges, and gives any maximum of the density on a bond between two like atoms of a non-metal or metalloid to those atoms.", "Electrons between the atoms, as in an electride, count as an atom's unless the density has a maximum there.", "The values leave out spin–orbit coupling."], "structure": {"cell": {"a": 3.221, "b": 4.661, "c": 4.447}, "sites": [["Ta", "2a", 0, 0, 0], ["Mo", "2c", 0.5, 0, 0.5]], "relaxed_in": "r²SCAN", "starting_structure": "a calculated one from the Materials Project"}, "values": {"mean_charges_e": {"Ta": 0.34, "Mo": -0.34}, "mean_basin_volumes_Å3": {"Ta": 16.1, "Mo": 17.3}}, "ground_state": {"method": "r²SCAN", "program": "our DFT code", "energy_above_hull_meV_per_atom": 94, "magnetic_order": "none"}, "notes_on_the_results": {"notes": ["The remaining notes are on the crystal's structure and ground state.", "The crystal lies 94 meV per atom above another structure of this formula, one from OQMD in space group Pm-3m."]}, "run_times": {"this_property": ["Our DFT code, r²SCAN single point with Bader charges (2 atoms, 6,272 k-points): 13 s on 4 vCPUs (AMD EPYC)."]}}